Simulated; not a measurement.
{"formula": "Sc3NiRh2Sn3", "space_group": "P-62m", "property": "plasma frequency and Fermi velocity", "method": {"name": "r²SCAN", "program": "The DFT code and BoltzTraP2 26.3.1", "known_error": "In our tests on 28 metals, its plasma frequencies missed the measured ones by 13% in the median and were mostly too high, most of all in the magnets Fe and FeSn, at 1.7 and 2.6 times the measured."}, "notes": ["BoltzTraP2 interpolated the bands from 1792 irreducible k-points. The sums over the Fermi surface are at 300 K, without spin–orbit coupling. The plasma frequency is Drude's, unscreened. All electrons are taken to have one mean free path λ, which isn't calculated. Correlations that make electrons heavier are left out."], "values": {"plasma_frequency_eV": 3.15, "rms_fermi_velocity_1e5_m_per_s": 4.97, "resistivity_times_mean_free_path_1e-16_ohm_m2": 26.3, "lowest_plasma_frequency_eV": 2.08, "highest_plasma_frequency_eV": 4.59, "resistivity_times_mean_free_path_along_best_axis_1e-16_ohm_m2": 14.2, "resistivity_times_mean_free_path_along_worst_axis_1e-16_ohm_m2": 45.5}, "structure": {"cell": {"a": 7.464, "c": 3.384}, "sites": [["Sc", "3f", 0.3958, 0, 0], ["Ni", "1a", 0, 0, 0], ["Rh", "2d", "1/3", "2/3", 0.5], ["Sn", "3g", 0.7331, 0, 0.5]], "relaxed_in": "r²SCAN", "starting_structure": "a calculated one from the Open Quantum Materials Database"}, "ground_state": {"method": "r²SCAN", "program": "dft", "energy_above_hull_meV_per_atom": 0, "magnetic_order": "none"}, "notes_on_the_results": {"notes": ["The plasma frequency is 2.08 eV in the ab plane and 4.59 along c, with a root mean square of 3.15. On their own k-mesh, these sums have 0.28 states per eV and atom at the Fermi level.", "The resistivity times λ is 45.5 × 10⁻¹⁶ Ω m² in the ab plane and 14.2 along c, with a harmonic mean of 26.3."]}, "run_times": {"this_property": ["r²SCAN single point with band energies, 2 runs (9 atoms, 324 k-points): 25 s (bands at 64 k-points) and 36 s (bands at 120 k-points) on 4 vCPUs (AMD EPYC).", "r²SCAN single point with band energies, 8 runs (9 atoms, 324 k-points): from 18 s (bands at 280 k-points) to 41 s (bands at 720 k-points) on 16 vCPUs (AMD EPYC), summing to 3.5 min.", "BoltzTraP2, band interpolation and Boltzmann transport, 5 runs (9 atoms, 5 bands): from 3 s (64 irreducible k-points) to 25 s (1,792 irreducible k-points) on 4 vCPUs (Intel Xeon), summing to 43 s.", "Together these used 63 vCPU-minutes."]}}